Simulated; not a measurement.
{"formula": "SrCu2", "space_group": "C2/m", "property": "optical response and colour of a metal", "method": {"name": "r²SCAN", "program": "dft", "known_error": "In our tests on 21 metals, its reflectance near 633 nm missed the measured one by 4 percentage points in the median, but by 19 to 28 in copper, TiN and AuAl₂, and in an earlier test by 38 in VN."}, "notes": ["The spectrum is that of independent particles, without local fields or spin–orbit coupling. The free electrons' damping isn't calculated, but taken as 0.1 eV. The transitions between bands are smeared by 0.1 eV, and their lifetimes, which would smooth peaks and dips, are left out.", "A reflectance is a flat surface's at normal incidence, and the colour is that of its mirror reflection in daylight. They and ε are means over polarisations. The film is free-standing and has that mean ε, and the sunlight is AM1.5G. The sphere is far smaller than the wavelength, and a value for a range is a mean over photon energy.", "r²SCAN puts the filled d bands of Cu too high, so any transitions from them begin too low, in a true metal by some tenths of an eV.", "The lowest plasmon is taken as the first energy at which ε₁ rises through zero with an ε₂ under 2, or under 5 if that zero is sharp. The strongest peak of energy loss can lie far higher."], "caution": "The crystal's structure or ground state is in some doubt; see the notes after the results.", "structure": {"cell": {"a": 11.063, "b": 4.111, "c": 7.238, "beta": 128.28}, "sites": [["Sr", "4i", 0.062, 0, 0.2929], ["Cu", "4i", 0.2732, 0, 0.9091], ["Cu", "4i", 0.3615, 0, 0.3141]], "relaxed_in": "r²SCAN", "starting_structure": "a calculated one from the Alexandria database"}, "values": {"unscreened_plasma_energy_of_free_electrons_eV": 4.36, "least_unscreened_plasma_energy_over_polarisations_eV": 3.17, "polarisation_of_plasmon_and_onset": "in the direction in which the crystal conducts best", "lowest_plasmon_eV": 7.33, "interband_onset_eV": null, "reflectance_percent": {"450 nm": 50, "550 nm": 57, "633 nm": 63, "650 nm": 64}, "permittivity_at_633_nm": {"ε1": -7.1, "ε2": 11}, "interband_ε2": {"0.5 eV": 49, "0.75 eV": 42, "1 eV": 32, "1.25 eV": 23, "1.5 eV": 16, "2 eV": 10, "3 eV": 7.0, "5 eV": 3.3}, "plasmonic_quality_−ε1/ε2_at_633_nm": 0.65, "colour_CIELAB": {"L*": 80, "a*": 2, "b*": 7, "C*": 7}, "sunlight_absorbed_by_an_opaque_piece_percent": 37, "daylight_through_a_10_nm_film_percent": 39, "width_of_hyperbolic_range_eV": 0.0, "absorption_of_a_small_sphere_in_water_um2_per_um3": {"400 to 700 nm": 28, "700 to 1350 nm": 5.3}, "mean_interband_ε2_from_800_to_2500_nm": 31}, "ground_state": {"method": "r²SCAN", "program": "dft", "energy_above_hull_meV_per_atom": 62, "magnetic_order": "none"}, "notes_on_the_results": {"notes": ["The free electrons' plasma energy is 4.36 eV (5.0 nearly perpendicular to the ab plane, 4.7 along b and 3.2 at 7° from a). The plasmon is given for light polarised in the direction in which the crystal conducts best. With the transitions between bands, the lowest plasmon lies at 7.33 eV, where that polarisation's ε₁ rises through zero and ε₂, with the free electrons' part, is 1.5.", "For light polarised in the direction in which the crystal conducts best, the ε₂ of the transitions between bands is already over 1 at 0.3 eV, the lowest energy that is looked at, so no onset is given. A clear window, in which it stays under 1 just above the plasmon, is looked for only where the plasmon lies under 5 eV.", "At 633 nm, by axis, ε is −11 + 11i along b, −9.7 + 7.2i nearly perpendicular to the ab plane and −0.99 + 14i at 9° from a. Depending on the polarisation, the reflectance runs from 50 to 71%, a contrast of 22 points by the unrounded values.", "The absorption of a small sphere of it in water has no strong, clear peak between 0.5 and 5 eV, but rises to 123 μm² per μm³ by 5 eV. The sphere's plasmon needs ε₁ near −3.5 and a small ε₂.", "From 7.23 eV to 8 eV, the highest that is looked at, ε₁ is negative for one polarisation and positive for another, and that is the widest of several such stretches. But to count as hyperbolic it has to be larger in size than ε₂ in both, and no such range is 0.05 eV wide. Within that stretch it comes nearest at 7.48 eV, where ε is −0.31 + 1.8i at 8° from a and 0.21 + 1.5i along b.", "The remaining notes are on the crystal's structure and ground state.", "Another structure of this formula, one from Alexandria in space group P6/mmm, lies 27 meV per atom below the crystal."]}, "run_times": {"this_property": ["r²SCAN single point with independent-particle optics (6 atoms, 450 k-points, 97 bands, k·p interpolation between the k-points): 2.2 min on 4 vCPUs (Intel Xeon)."]}}